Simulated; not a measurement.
{"formula": "C6H15CdN9O3", "space_group": "Cc", "property": "electric field gradients and quadrupole couplings", "method": {"name": "r²SCAN+rVV10", "program": "dft", "known_error": "In our tests on 74 crystals, 83 quadrupole couplings of various elements lay typically 10% from the measured ones, and within 25% four times in five, though small ones can be far off."}, "notes": ["The gradients are for atoms at rest. Vzz is the tensor's principal value of largest size. A coupling is the size of eQVzz/h, for the isotope's tabulated quadrupole moment Q (Stone, IAEA, INDC(NDS)-0833, 2021). A site's number counts its element's sites in the structure's order.", "Our tests had no ²H, and no ¹⁴N in a molecule. Where water or a CH₃, NH₃ or NH₄ group turns, a measured coupling is an average, and can be far smaller.", "The remaining notes are on the crystal's structure and ground state.", "In a crystal of molecules, the gap in r²SCAN+rVV10 was typically 35 to 45% narrower than by G₀W₀ in our tests."], "caution": "Some of these results are doubtful; see the notes after them.", "values": {"sites": {"Cd": {"Vzz_1e21_V_per_m2": -12.1, "asymmetry": 0.88}, "C1": {"Vzz_1e21_V_per_m2": 1.11, "asymmetry": 0.68}, "C2": {"Vzz_1e21_V_per_m2": -1.97, "asymmetry": 0.87}, "C3": {"Vzz_1e21_V_per_m2": 2.56, "asymmetry": 0.61}, "C4": {"Vzz_1e21_V_per_m2": 1.02, "asymmetry": 0.67}, "C5": {"Vzz_1e21_V_per_m2": -1.89, "asymmetry": 0.91}, "C6": {"Vzz_1e21_V_per_m2": 2.55, "asymmetry": 0.65}, "O1": {"Vzz_1e21_V_per_m2": 9.67, "asymmetry": 0.84, "isotope": "17O", "quadrupole_coupling_size_MHz": 5.98, "highest_NQR_line_MHz": 1.62}, "O2": {"Vzz_1e21_V_per_m2": -14.5, "asymmetry": 0.68, "isotope": "17O", "quadrupole_coupling_size_MHz": 8.99, "highest_NQR_line_MHz": 2.51}, "O3": {"Vzz_1e21_V_per_m2": -13.9, "asymmetry": 0.72, "isotope": "17O", "quadrupole_coupling_size_MHz": 8.63, "highest_NQR_line_MHz": 2.39}, "N1": {"Vzz_1e21_V_per_m2": -5.69, "asymmetry": 0.95, "Vzz_axis": "at 67° to its shortest bond (to N)", "isotope": "14N", "quadrupole_coupling_size_MHz": 2.81, "highest_NQR_line_MHz": 2.78}, "N2": {"Vzz_1e21_V_per_m2": -7.34, "asymmetry": 0.61, "Vzz_axis": "at 40° to its shortest bond (to C)", "isotope": "14N", "quadrupole_coupling_size_MHz": 3.63, "highest_NQR_line_MHz": 3.28}, "N3": {"Vzz_1e21_V_per_m2": -9.26, "asymmetry": 0.45, "Vzz_axis": "at 51° to its shortest bond (to N)", "isotope": "14N", "quadrupole_coupling_size_MHz": 4.58, "highest_NQR_line_MHz": 3.95}, "N4": {"Vzz_1e21_V_per_m2": -7.73, "asymmetry": 0.72, "Vzz_axis": "at 52° to its shortest bond (to N)", "isotope": "14N", "quadrupole_coupling_size_MHz": 3.82, "highest_NQR_line_MHz": 3.55}, "N5": {"Vzz_1e21_V_per_m2": -7.32, "asymmetry": 0.63, "Vzz_axis": "at 40° to its shortest bond (to C)", "isotope": "14N", "quadrupole_coupling_size_MHz": 3.62, "highest_NQR_line_MHz": 3.28}, "N6": {"Vzz_1e21_V_per_m2": -8.24, "asymmetry": 0.6, "Vzz_axis": "at 53° to its shortest bond (to N)", "isotope": "14N", "quadrupole_coupling_size_MHz": 4.07, "highest_NQR_line_MHz": 3.66}, "N7": {"Vzz_1e21_V_per_m2": -8.76, "asymmetry": 0.55, "Vzz_axis": "at 51° to its shortest bond (to N)", "isotope": "14N", "quadrupole_coupling_size_MHz": 4.33, "highest_NQR_line_MHz": 3.84}, "N8": {"Vzz_1e21_V_per_m2": -5.84, "asymmetry": 0.94, "Vzz_axis": "at 40° to its shortest bond (to C)", "isotope": "14N", "quadrupole_coupling_size_MHz": 2.89, "highest_NQR_line_MHz": 2.85}, "N9": {"Vzz_1e21_V_per_m2": -7.72, "asymmetry": 0.22, "Vzz_axis": "at 64° to the line to its nearest atom, an H", "isotope": "14N", "quadrupole_coupling_size_MHz": 3.81, "highest_NQR_line_MHz": 3.07}, "H1": {"Vzz_1e21_V_per_m2": 2.67, "asymmetry": 0.04, "isotope": "2H", "quadrupole_coupling_size_MHz": 0.185, "highest_NQR_line_MHz": 0.14}, "H2": {"Vzz_1e21_V_per_m2": 3.43, "asymmetry": 0.14, "isotope": "2H", "quadrupole_coupling_size_MHz": 0.237, "highest_NQR_line_MHz": 0.186}, "H3": {"Vzz_1e21_V_per_m2": 2.73, "asymmetry": 0.1, "isotope": "2H", "quadrupole_coupling_size_MHz": 0.189, "highest_NQR_line_MHz": 0.146}, "H4": {"Vzz_1e21_V_per_m2": 3.73, "asymmetry": 0.14, "isotope": "2H", "quadrupole_coupling_size_MHz": 0.258, "highest_NQR_line_MHz": 0.202}, "H5": {"Vzz_1e21_V_per_m2": 2.71, "asymmetry": 0.11, "isotope": "2H", "quadrupole_coupling_size_MHz": 0.187, "highest_NQR_line_MHz": 0.145}, "H6": {"Vzz_1e21_V_per_m2": 2.77, "asymmetry": 0.03, "isotope": "2H", "quadrupole_coupling_size_MHz": 0.191, "highest_NQR_line_MHz": 0.145}, "H7": {"Vzz_1e21_V_per_m2": 2.71, "asymmetry": 0.05, "isotope": "2H", "quadrupole_coupling_size_MHz": 0.187, "highest_NQR_line_MHz": 0.143}, "H8": {"Vzz_1e21_V_per_m2": 2.57, "asymmetry": 0.05, "isotope": "2H", "quadrupole_coupling_size_MHz": 0.177, "highest_NQR_line_MHz": 0.135}, "H9": {"Vzz_1e21_V_per_m2": 3.7, "asymmetry": 0.12, "isotope": "2H", "quadrupole_coupling_size_MHz": 0.256, "highest_NQR_line_MHz": 0.199}, "H10": {"Vzz_1e21_V_per_m2": 3.21, "asymmetry": 0.13, "isotope": "2H", "quadrupole_coupling_size_MHz": 0.222, "highest_NQR_line_MHz": 0.173}, "H11": {"Vzz_1e21_V_per_m2": 2.6, "asymmetry": 0.06, "isotope": "2H", "quadrupole_coupling_size_MHz": 0.18, "highest_NQR_line_MHz": 0.138}, "H12": {"Vzz_1e21_V_per_m2": 2.64, "asymmetry": 0.03, "isotope": "2H", "quadrupole_coupling_size_MHz": 0.182, "highest_NQR_line_MHz": 0.138}, "H13": {"Vzz_1e21_V_per_m2": 2.72, "asymmetry": 0.05, "isotope": "2H", "quadrupole_coupling_size_MHz": 0.188, "highest_NQR_line_MHz": 0.144}, "H14": {"Vzz_1e21_V_per_m2": 3.28, "asymmetry": 0.14, "isotope": "2H", "quadrupole_coupling_size_MHz": 0.227, "highest_NQR_line_MHz": 0.178}, "H15": {"Vzz_1e21_V_per_m2": 2.73, "asymmetry": 0.04, "isotope": "2H", "quadrupole_coupling_size_MHz": 0.188, "highest_NQR_line_MHz": 0.143}}}, "structure": {"cell": {"a": 13.029, "b": 7.566, "c": 12.29, "beta": 98.97}, "sites": [["Cd", "4a", 0.008, 0.1494, -0.0029], ["C", "4a", 0.0014, 0.5074, 0.8098], ["C", "4a", 0.0639, 0.463, 0.4202], ["C", "4a", 0.3038, 0.3566, 0.3102], ["C", "4a", 0.3045, 0.4423, 0.81], ["C", "4a", 0.3341, 0.3545, 0.9185], ["C", "4a", 0.3979, 0.0858, 0.3112], ["O", "4a", 0.1158, 0.0206, 0.8716], ["O", "4a", 0.1224, 0.0159, 0.1431], ["O", "4a", 0.3747, 0.2052, 0.5846], ["N", "4a", 0.0807, 0.4189, 0.0025], ["N", "4a", 0.1121, 0.3129, 0.4525], ["N", "4a", 0.1402, 0.4983, 0.0866], ["N", "4a", 0.1591, 0.3411, 0.5563], ["N", "4a", 0.2929, 0.2038, 0.9474], ["N", "4a", 0.3459, 0.1622, 0.0465], ["N", "4a", 0.4156, 0.2829, 0.0779], ["N", "4a", 0.4094, 0.406, 0.9988], ["N", "4a", 0.4085, 0.2784, 0.3248], ["H", "4a", 0.0468, 0.4334, 0.7571], ["H", "4a", 0.114, 0.0117, 0.2211], ["H", "4a", 0.1203, 0.1041, 0.3984], ["H", "4a", 0.1352, 0.1064, 0.6241], ["H", "4a", 0.1843, 0.0787, 0.8966], ["H", "4a", 0.2273, 0.3959, 0.7743], ["H", "4a", 0.2649, 0.3072, 0.3764], ["H", "4a", 0.2589, 0.312, 0.2321], ["H", "4a", 0.305, 0.2546, 0.5808], ["H", "4a", 0.3645, 0.0763, 0.5772], ["H", "4a", 0.346, 0.0562, 0.2345], ["H", "4a", 0.3565, 0.3956, 0.7538], ["H", "4a", 0.3606, 0.0362, 0.3784], ["H", "4a", 0.4443, 0.323, 0.2618], ["H", "4a", 0.4867, 0.1359, 0.77]], "relaxed_in": "r²SCAN+rVV10", "starting_structure": "a measured one from the Crystallography Open Database"}, "ground_state": {"method": "r²SCAN+rVV10", "program": "dft", "energy_above_hull_meV_per_atom": 181, "magnetic_order": "none"}, "notes_on_the_results": {"notes": ["By Löwdin's projections, N3's p orbital along the axis of Vzz holds 1.48 electrons, and the two across it 1.06 each on average; N6's p orbital along the axis of Vzz holds 1.46 electrons, and the two across it 1.09 each on average; N7's p orbital along the axis of Vzz holds 1.48 electrons, and the two across it 1.07 each on average. These counts move charge from anions to cations, so they compare only between sites with like neighbours, and to about 0.03 electron. In our tests such counts followed large changes of a gradient, but not always those of about 10%.", "Where the asymmetry is near 1, Vzz's sign and axis say little.", "The remaining notes are on the crystal's structure and ground state.", "Its volume ends 8% smaller than in the measured structure from which it began. The calculation leaves out thermal and zero-point expansion."]}, "run_times": {"this_property": ["r²SCAN+rVV10 single point with electric field gradients (68 atoms, 75 k-points): 22 s on 16 vCPUs (AMD EPYC).", "r²SCAN+rVV10 single point (68 atoms, 75 k-points): 27 s on 16 vCPUs (AMD EPYC).", "Together these used 13 vCPU-minutes."]}}